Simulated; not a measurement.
{"formula": "CaAg2Bi2", "space_group": "Cmcm", "property": "band gap", "method": {"name": "HSE06, without phonons or spin–orbit coupling, but for the values that name the coupling", "program": "dft", "known_error": "In our tests HSE06 closed several narrow gaps, of up to 0.3 eV, and an optical one of 0.75 eV. A zero can also be false where the real crystal has a lower symmetry."}, "structure": {"cell": {"a": 4.584, "b": 23.693, "c": 4.59}, "sites": [["Ca", "4c", 0, 0.1404, 0.25], ["Ag", "4c", 0, 0.5348, 0.25], ["Ag", "4c", 0, 0.9644, 0.25], ["Bi", "4c", 0, 0.3881, 0.25], ["Bi", "4c", 0, 0.7489, 0.25]], "relaxed_in": "r²SCAN+rVV10", "starting_structure": "a calculated one from the Alexandria database"}, "values": {"band_gap_eV": 0.0, "band_gap_with_spin_orbit_eV": 0.0}, "ground_state": {"method": "r²SCAN+rVV10", "program": "dft", "energy_above_hull_meV_per_atom": 51, "band_gap_eV": 0.0, "band_gap_with_spin_orbit_eV": 0.0, "magnetic_order": "none"}, "notes_on_the_results": {"notes": ["When HSE06 is made self-consistent with spin–orbit coupling, there is still no gap."]}, "run_times": {"this_property": ["HSE06 single point with band energies (10 atoms, 72 k-points, bands at 10 k-points): 39 s on 16 vCPUs (AMD EPYC).", "r²SCAN+SOC single point with band energies (10 atoms, 100 k-points, with a search for the band edges over many further k-points): 19 s on 16 vCPUs (AMD EPYC).", "HSE06+SOC single point with band energies (10 atoms, 72 k-points, bands at 4 k-points): 3.2 min on 32 vCPUs (AMD EPYC).", "r²SCAN single point (10 atoms, 40 k-points): 10 s on 4 vCPUs (AMD EPYC).", "r²SCAN single point (10 atoms, 432 k-points): 12 s on 16 vCPUs (AMD EPYC).", "r²SCAN single point with band energies (10 atoms, 243 k-points, bands at 152 k-points): 13 s on 16 vCPUs (AMD EPYC).", "Together these used 2.1 vCPU-hours."]}}